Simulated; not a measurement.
{"formula": "C4H16Cl4CuN6", "space_group": "C2/c", "property": "relaxed structure and formation energy", "method": {"name": "r²SCAN+rVV10", "program": "dft", "known_error": "On molecular and organic crystals with hydrogen in our tests, none with a Hubbard U, it put 14 formation energies 0.1 eV per atom below their measured enthalpies, and made volumes 5% too small, on average. Its competing phases and elements may have used any of our builds. Put on one zero, their energies agreed within 0.13 meV per atom in nine of ten, but about one magnetic run in fifty ended in another state."}, "notes": ["The hull is built from a list of measured and predicted phases of these elements, in the same method. Most of those were relaxed by a learned potential and then loosely by DFT, which in a few left the potential's cell as it was.", "In our tests the cohesive energies of 22 transition metals missed by 0.4 eV per atom on average, and a compound carries its elements' errors in proportion.", "The formation energy leaves out zero-point energy, which matters with so much hydrogen, and in our tests those of compounds rich in N–H bonds lay 0.06 to 0.19 eV per atom below their measured enthalpies.", "The cohesive energy is relative to free atoms, and not to free molecules.", "An organic compound can lie far above the hull and still keep, since its bonds change only over high barriers.", "The groups are judged by their atoms' distances, and leave out bonds to metals.", "A label such as C1 counts that element's sites, in the structure's order.", "The formation energy is relative to fcc Cu, graphite, N₂ molecules, H₂ molecules and Cl₂ molecules.", "Our list of phases has no other structure of this formula, so none was compared.", "r²SCAN binds monovalent Cu in halides too weakly against divalent Cu and the metal, by 0.3 to 0.5 eV for each Cu atom in our tests against measurement. So it makes the real CuCl, CuBr and CuI unstable, and halides with less Cu too stable.", "Without a U, the gap in r²SCAN+rVV10 of a compound with moments on an open d shell can be several times too narrow.", "r²SCAN+rVV10 can choose the wrong magnetic order, or give one to a crystal that really has none."], "values": {"formation_energy_eV_per_atom": -0.433, "energy_above_hull_meV_per_atom": 116, "cohesive_energy_eV_per_atom": 3.86, "band_gap_eV": 1.26, "gap_is_direct": false, "least_direct_gap_eV": 1.31, "density_g_per_cm3": 1.81, "volume_Å3_per_atom": 10.44, "magnetic_order": "antiferromagnetic", "kind_of_order_is_decided_in_this_method": true, "net_moment_μB_per_formula_unit": 0.0, "covalent_groups_of_non_metals_per_formula_unit": {"C2H8N3": 2}, "dimensions_of_bonding": 0, "is_polar": false, "nearest_neighbours_Å": {"N–H": 1.01, "C–H": 1.09, "C–N": 1.33, "Cu–Cl": 2.25}, "neighbours": {"Cu": "4 Cl (2 at 2.25 and 2 at 2.27 Å) [CuCl₄, with angles of 94, 95, 146 and 147°]", "C1": "3 H at 1.09 Å and 1 N at 1.45 Å", "C2": "3 N at 1.33 Å", "N1": "1 H at 1.01 Å and 2 C at 1.33 and 1.45 Å (C–N–C 123°)", "N2 and N3": "2 H at 1.01 Å (117 to 118° apart) and 1 C at 1.33 Å", "H1, H2 and H4": "1 C at 1.09 Å", "H3": "1 N at 1.01 Å, facing 1 Cl at 2.60 Å (N–H···Cl 148°)", "H5, H6, H7 and H8": "1 N at 1.01 Å, facing 1 Cl at 2.30 to 2.42 Å (N–H···Cl 157 to 159°)", "Cl1 and Cl2": "1 Cu at 2.25 to 2.27 Å"}, "lowest_mixture_of_other_formulas": [{"formula": "NH4Cl", "space_group": "P-43m", "share_of_atoms": 0.774, "formation_energy_eV_per_atom": -0.706, "structure_is_from": "the Materials Project"}, {"formula": "C", "share_of_atoms": 0.129}, {"formula": "N2", "space_group": "P4_2/mnm", "share_of_atoms": 0.065, "formation_energy_eV_per_atom": -0.047, "structure_is_from": "the Materials Project"}, {"formula": "Cu", "share_of_atoms": 0.032}], "energy_above_that_mixture_meV_per_atom": 116}, "measured": ["Measured at an unlisted temperature: a = 11.372 Å, b = 8.042 Å, c = 15.621 Å and β = 104.71° (Corzo-Suárez et al., Acta Crystallographica C, 2000; COD 2011346). The relaxed volume is 6.3% smaller. In the measured cell, the relaxed fractional coordinates put every atom but H within 0.12 Å of its measured place, and every H within 0.27 Å. A measured place of H is often rough, above all where it was found with X-rays, which hardly see H and put it too near the atom that it is bonded to.", "Measured: volume 11.14 Å³/atom (293 K, diffraction)."], "structure": {"cell": {"a": 11.037, "b": 7.779, "c": 15.532, "beta": 103.95}, "sites": [["Cu", "4e", 0, 0.1502, 0.25], ["C", "8f", 0.0399, 0.3732, 0.8554], ["C", "8f", 0.1619, 0.427, 0.0062], ["N", "8f", 0.0691, 0.3457, 0.9504], ["N", "8f", 0.1973, 0.3784, 0.0909], ["N", "8f", 0.2205, 0.4424, 0.4783], ["H", "8f", 0.0035, 0.5029, 0.8386], ["H", "8f", 0.032, 0.2814, 0.6746], ["H", "8f", 0.0313, 0.2429, 0.9742], ["H", "8f", 0.1221, 0.3534, 0.8289], ["H", "8f", 0.1493, 0.2843, 0.1134], ["H", "8f", 0.2026, 0.4077, 0.4135], ["H", "8f", 0.1972, 0.0965, 0.4818], ["H", "8f", 0.2537, 0.0377, 0.864], ["Cl", "8f", 0.0062, 0.0682, 0.1112], ["Cl", "8f", 0.2004, 0.2345, 0.2893]], "relaxed_in": "r²SCAN+rVV10", "before_relaxation": {"source": "a measured one from the Crystallography Open Database", "space_group": "C2/c", "cell": {"a": 11.372, "b": 8.042, "c": 15.621, "beta": 104.71}, "sites": [["Cu", "4e", 0, 0.1588, 0.25], ["C", "8f", 0.0412, 0.3646, 0.86], ["C", "8f", 0.1653, 0.4248, 0.0096], ["N", "8f", 0.0765, 0.3417, 0.9554], ["N", "8f", 0.1976, 0.3862, 0.0948], ["N", "8f", 0.2224, 0.4536, 0.4798], ["H", "8f", 0.0164, 0.4777, 0.8465], ["H", "8f", 0.025, 0.2915, 0.6657], ["H", "8f", 0.0372, 0.2697, 0.9779], ["H", "8f", 0.1091, 0.3397, 0.836], ["H", "8f", 0.1609, 0.3073, 0.1147], ["H", "8f", 0.2019, 0.4278, 0.4245], ["H", "8f", 0.22, 0.0997, 0.4844], ["H", "8f", 0.2446, 0.06, 0.8698], ["Cl", "8f", 0.0062, 0.0764, 0.1128], ["Cl", "8f", 0.1944, 0.2443, 0.291]]}}, "notes_on_the_results": {"notes": ["DFT reaches this structure both by itself and after a learned potential has taken the relaxation's first steps. No distortion of lower symmetry was looked for, except any that an order of spins or orbitals brings, so the crystal may be unstable against one.", "Its volume ends 6% smaller than in the measured structure from which it began. The calculation leaves out thermal and zero-point expansion.", "The strongest bonds, judged by their lengths, form separate C₂H₈N₃ and CuCl₄ groups, and the shortest contact between those is H–Cl at 2.30 Å. Between atoms other than H it is N–N at 3.10 Å.", "The relaxed crystal is itself among the listed phases, and the Materials Project or the COD lists a sample in its space group.", "The band gap is indirect, from the zone-boundary point k = (0, 0, 0.5) to the zone-boundary point k = (1, 0, −0.5). The least direct gap lies at the zone-boundary point k = (0, 0, 0.5). Here k is in the reciprocal axes of the conventional cell."]}, "run_times": {"relaxation_and_ground_state": ["The learned potential PET-MAD, first guess at the structure, which DFT may not use (62 atoms): 22 s on 4 vCPUs (AMD EPYC).", "r²SCAN+rVV10 single point, 16 runs: from 5 s (62 atoms, 9 k-points, light settings) to 33 s (124 atoms, 9 k-points, spin-polarised, light settings) on 16 vCPUs, summing to 4.1 min.", "r²SCAN+rVV10 relaxation, 4 runs (62 atoms, spin-polarised): from 26 s (9 k-points, 9 steps) to 2.2 min (72 k-points, 6 steps) on 16 vCPUs (AMD EPYC), summing to 4.1 min.", "r²SCAN+rVV10 single point with band energies, 3 runs (62 atoms, 72 k-points, spin-polarised): from 66 s (bands at 15 k-points) to 2.9 min (bands at 52 k-points) on 16 vCPUs, summing to 5.5 min.", "Together these used 3.7 vCPU-hours."]}}